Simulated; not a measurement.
{"formula": "NaInSe2", "space_group": "R-3m", "property": "the gap and the moments in HISS, a hybrid with two range separations", "method": {"name": "a middle-range hybrid, starting from the crystal as relaxed in r²SCAN", "program": "dft", "run_in": "HISS", "in_general": "HISS has exact exchange only at middle range (Lucero et al., 2012). Spin–orbit coupling and zero-point motion are left out. Allowing for those, in our tests it usually beat HSE06 in main-group semiconductors above 1.5 eV (tetrahedral ones mostly within 0.3), copper and silver halides, and wide-gap ionic crystals, though there it stays too narrow. Narrower gaps were too wide, and transition-metal oxides' by up to 3 eV. The DFT code gives the levels and the moments, and our own scripts find the band edges among them.", "caveats": ["The authors of HISS fitted its three parameters partly to the band gaps of a small set of solids, and this crystal may have been among them."]}, "notes": ["The DFT code calculated the crystal as relaxed in r²SCAN, with no atom moved, in HISS, which has exact exchange only at middle range, on PBE: at most 36%, where two electrons are 0.8 Å apart, and none where they meet or are far apart."], "values": {"band_gap_by_HISS_in_eV": 2.15, "excess_of_the_least_direct_gap_over_the_band_gap_by_HISS_in_eV": 0.28}, "structure": {"cell": {"a": 3.997, "c": 20.88}, "sites": [["Na", "3a", 0, 0, 0], ["In", "3b", 0, 0, 0.5], ["Se", "6c", 0, 0, 0.2406]], "relaxed_in": "r²SCAN", "starting_structure": "a measured one from the Crystallography Open Database"}, "notes_on_the_results": {"notes": ["Band gap (HISS): 2.15 eV, indirect, from a point near k = (0, 0.13, 1.04) to the zone-boundary point k = (0, 0.5, 1). The least direct gap is 2.43 eV, at the zone-boundary point k = (0, 0.5, 1). r²SCAN's own gap is 1.49 eV, and its least direct gap is 1.74 eV. Here k is in the reciprocal axes of the conventional cell."]}, "run_times": {"this_calculation": ["HISS single point with band energies (4 atoms, 196 k-points, bands at 3 k-points): 78 s on 16 vCPUs (AMD EPYC)."]}}